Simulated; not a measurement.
{"material": "amorphous Hf₈₁Al₁₂Si₇ oxynitride with 9% N", "family": "amorphous high-κ oxides", "design": {"base": "Hf", "second": "Al", "second_percent": 12, "third": "Si", "third_percent": 7, "fourth": null, "fourth_percent": 0, "nitrogen": 9}, "nominal_atomic_percent": {"Al": 4.2, "Hf": 28.36, "N": 5.85, "O": 59.14, "Si": 2.45}, "method": "One cell of this glass, which learned potentials quenched from the melt and DFT then relaxed. One cell's values scatter about the glass's. Springs kept the hot anions from pairing. So fast a quench leaves more disorder than a real glass has, and the composition may really crystallise or unmix. VASP then calculated the cells in r²SCAN+rVV10 at one k-point, without spin. A cell counts as relaxed if no force is over 0.15 eV/Å. A learned potential proposes how the ions follow a strain or a field, and directions in which it slides are pinned. That can leave one cell's modulus a fifth too high. The moduli are Voigt's averages, an upper bound. Neighbours are counted within 1.32 times the cation's usual distance to its three nearest anions, and their means are over the cations. The mean bond length averages each kind of bond's median. The formation energy is from the elements' crystals and molecules, whose runs had their own cutoff and k-meshes, with no correction. The electrons' responses are plain r²SCAN's. The spectrum is of independent electrons on a finer mesh, with the empty bands raised by HSE06's shift. Tauc's line is fitted where α is 30,000 to 200,000 per cm, and no gap is given where it ends well below the cells' lowest transitions. The index is at 633 nm, from ε∞ in a finite field, with that spectrum's dispersion.", "check_against_measurements": {"summary": "Against measurements on dense films and bulk glasses of oxides and oxynitrides, this method's mean error, and its root-mean-square error in a change, were: density 1% low and 5% (45 cases); Young's modulus 18% low and 21% (29 cases); index 1% high and 3% (34 cases); dielectric constant κ 3% low and 37% (76 cases); Tauc gap 13% low and 23% (31 cases, and 1 with no value). Over amorphous materials of all sorts, they were 1% high and 2% for 50 bond lengths, and 1% high and 13% for 53 coordination numbers. No formation energy or thermal conductivity was compared.", "properties": {"density": {"bar": "met", "least_change_taken_as_resolved": "12%"}, "Young's modulus": {"bar": "missed, with an error in a change of 21% (23% among films), against a bar of 11% and 64% for predicting no change", "least_change_taken_as_resolved": "26%"}, "refractive index": {"bar": "missed, with an error in a change of 4.1% among films, against a bar of 3.5% and 19% for predicting no change", "least_change_taken_as_resolved": "7%"}, "dielectric constant κ": {"bar": "missed, with an error in a change of 37% (45% among films), against a bar of 15% and 90% for predicting no change", "least_change_taken_as_resolved": "57%"}, "Tauc gap": {"bar": "missed, with an error in a change of 23%, against a bar of 9% and 39% for predicting no change", "least_change_taken_as_resolved": "26%"}, "mean bond length": {"bar": "missed, with an error in a change of 2.7% among films, against a bar of 2% and 22% for predicting no change", "least_change_taken_as_resolved": "4%"}, "mean coordination number": {"bar": "missed, with an error in a change of 13% (15% among films), against a bar of 10% and 69% for predicting no change", "least_change_taken_as_resolved": "17%"}}}, "atoms_in_the_cell": {"Al": 5, "Hf": 28, "N": 5, "O": 60, "Si": 2}, "density_g_per_cm3": 8.53, "youngs_modulus_gpa": 148.229, "mean_coordination": 6.086, "mean_bond_length_angstrom": 2.07, "formation_energy_ev_per_atom": -3.435, "static_dielectric_constant": 16.8, "refractive_index": 2.08, "tauc_gap_ev": 4.365, "bulk_modulus_gpa": 122.812, "shear_modulus_gpa": 57.062, "electronic_dielectric_constant": 4.183, "hse06_gap_between_levels_at_gamma_ev": 3.83, "failures": [], "structure_from_the_learned_potential": {"cubic_cell_side_angstrom": 10.686, "positions_angstrom": {"Al": [[8.995, 7.4, 4.876], [7.637, 2.97, 6.056], [1.29, 7.011, 10.169], [2.383, 1.612, 6.413], [0.198, 10.34, 5.198]], "Hf": [[7.749, 6.877, 7.44], [4.852, 4.462, 6.132], [7.962, 9.968, 5.725], [6.788, 2.594, 8.942], [1.961, 7.702, 5.548], [3.133, 9.565, 3.245], [4.873, 8.574, 0.527], [10.316, 2.284, 7.112], [1.418, 3.595, 1.919], [9.548, 2.148, 3.384], [10.241, 6.532, 2.259], [3.929, 4.537, 10.679], [1.504, 2.018, 9.875], [6.845, 9.963, 9.018], [4.427, 6.761, 8.425], [6.725, 2.805, 1.516], [4.201, 1.018, 0.855], [1.658, 4.912, 8.179], [1.221, 9.775, 0.659], [2.717, 9.608, 8.205], [8.233, 9.475, 2.022], [10.216, 9.559, 8.145], [9.558, 4.707, 10.176], [10.597, 5.035, 5.325], [5.263, 1.052, 6.489], [4.387, 6.044, 2.962], [6.78, 6.239, 0.218], [9.218, 1.06, 0.156]], "N": [[0.165, 2.268, 0.948], [2.77, 6.049, 9.685], [5.436, 1.582, 2.472], [8.426, 8.76, 8.096], [9.203, 6.089, 6.323]], "O": [[5.619, 1.028, 8.452], [9.624, 0.338, 6.838], [8.236, 1.27, 1.952], [5.431, 5.152, 9.485], [0.385, 5.044, 1.028], [9.156, 8.046, 3.06], [9.55, 0.37, 4.178], [5.854, 6.166, 7.009], [9.806, 8.886, 5.495], [4.974, 9.768, 2.269], [6.889, 4.326, 5.163], [7.946, 3.605, 2.979], [4.742, 6.615, 0.918], [2.759, 3.457, 9.167], [0.671, 6.493, 4.02], [3.353, 7.992, 7.003], [6.335, 9.953, 6.948], [8.141, 3.081, 10.583], [7.087, 10.116, 3.666], [0.006, 0.24, 9.688], [4.1, 4.782, 4.381], [3.026, 4.937, 1.871], [3.477, 5.251, 7.275], [8.015, 0.992, 9.115], [2.911, 8.671, 1.351], [8.048, 5.678, 9.234], [0.949, 3.709, 6.533], [0.549, 7.719, 0.975], [7.46, 7.994, 5.514], [1.397, 1.411, 7.904], [8.148, 9.938, 0.073], [6.05, 3.06, 7.088], [2.446, 0.333, 2.032], [0.379, 3.574, 3.586], [9.314, 3.011, 5.3], [0.159, 5.993, 9.228], [3.896, 8.574, 9.394], [3.443, 7.591, 3.978], [8.665, 5.838, 1.034], [4.566, 10.679, 4.531], [0.055, 3.35, 8.996], [8.949, 5.697, 3.859], [1.129, 9.26, 6.876], [5.895, 4.581, 1.298], [8.466, 3.042, 7.65], [6.17, 7.759, 9.469], [5.468, 10.41, 10.567], [3.809, 2.573, 6.072], [2.637, 0.251, 10.079], [6.39, 6.052, 3.322], [1.194, 6.196, 6.537], [5.405, 2.501, 10.569], [10.179, 10.21, 1.518], [2.911, 2.648, 0.765], [3.425, 0.2, 6.882], [7.093, 1.329, 5.511], [1.142, 8.685, 9.43], [1.013, 1.237, 5.404], [6.861, 8.075, 1.283], [1.485, 9.372, 4.339]], "Si": [[5.669, 0.168, 3.339], [7.472, 4.979, 3.795]]}}, "structure_relaxed_by_dft": {"cubic_cell_side_angstrom": 10.658, "positions_angstrom": {"Al": [[8.97, 7.363, 4.848], [7.613, 2.96, 6.032], [1.291, 7.0, 10.147], [2.357, 1.626, 6.387], [0.184, 10.303, 5.196]], "Hf": [[7.734, 6.855, 7.408], [4.845, 4.455, 6.106], [7.939, 9.927, 5.706], [6.754, 2.605, 8.917], [1.936, 7.69, 5.524], [3.132, 9.547, 3.256], [4.863, 8.553, 0.529], [10.273, 2.266, 7.099], [1.427, 3.59, 1.936], [9.54, 2.127, 3.362], [10.22, 6.514, 2.248], [3.924, 4.525, 10.647], [1.497, 2.009, 9.861], [6.825, 9.935, 8.995], [4.42, 6.757, 8.389], [6.712, 2.796, 1.518], [4.191, 1.015, 0.851], [1.663, 4.9, 8.157], [1.225, 9.756, 0.681], [2.705, 9.597, 8.186], [8.214, 9.464, 2.016], [10.187, 9.531, 8.143], [9.538, 4.697, 10.148], [10.59, 5.005, 5.308], [5.237, 1.05, 6.468], [4.378, 6.043, 2.942], [6.77, 6.222, 0.226], [9.186, 1.06, 0.149]], "N": [[0.156, 2.252, 0.991], [2.774, 6.048, 9.658], [5.404, 1.6, 2.486], [8.401, 8.739, 8.058], [9.192, 6.065, 6.306]], "O": [[5.594, 1.033, 8.433], [9.592, 0.325, 6.815], [8.192, 1.238, 1.946], [5.432, 5.12, 9.458], [0.399, 5.03, 1.017], [9.124, 8.02, 3.042], [9.497, 0.346, 4.164], [5.843, 6.137, 6.987], [9.777, 8.843, 5.469], [4.95, 9.775, 2.246], [6.866, 4.311, 5.138], [7.943, 3.583, 2.972], [4.731, 6.594, 0.901], [2.753, 3.448, 9.145], [0.672, 6.493, 4.01], [3.328, 7.969, 6.986], [6.309, 9.928, 6.926], [8.122, 3.069, 10.555], [7.05, 10.063, 3.66], [0.023, 0.256, 9.676], [4.08, 4.783, 4.36], [3.027, 4.929, 1.863], [3.48, 5.23, 7.271], [7.991, 0.994, 9.086], [2.91, 8.64, 1.355], [8.028, 5.661, 9.214], [0.958, 3.677, 6.529], [0.54, 7.713, 0.967], [7.434, 7.955, 5.497], [1.392, 1.394, 7.887], [8.155, 9.887, 0.045], [6.027, 3.049, 7.059], [2.41, 0.329, 2.032], [0.375, 3.584, 3.59], [9.29, 2.988, 5.287], [0.164, 5.98, 9.207], [3.91, 8.571, 9.356], [3.432, 7.583, 3.972], [8.644, 5.81, 1.044], [4.549, 10.644, 4.527], [0.042, 3.322, 8.991], [8.941, 5.676, 3.85], [1.115, 9.25, 6.845], [5.872, 4.567, 1.306], [8.43, 3.042, 7.629], [6.165, 7.739, 9.443], [5.472, 10.389, 10.543], [3.789, 2.579, 6.046], [2.648, 0.248, 10.053], [6.386, 6.039, 3.294], [1.211, 6.159, 6.511], [5.384, 2.488, 10.557], [10.147, 10.181, 1.52], [2.897, 2.638, 0.767], [3.4, 0.209, 6.847], [7.062, 1.325, 5.479], [1.149, 8.667, 9.395], [0.979, 1.243, 5.387], [6.837, 8.057, 1.281], [1.471, 9.365, 4.321]], "Si": [[5.653, 0.181, 3.337], [7.463, 4.966, 3.776]]}}, "run_times": ["melt and quench on the learned potential PET-MAD-S 1.6 (with VASP's single points, to correct its pressure), 6 runs (100 atoms): 7,026 to 7,503 s each on 4 vCPUs (AMD EPYC).", "r²SCAN+rVV10 relaxation in VASP, 6 runs (100 atoms): 392 to 1,104 s each on 16 vCPUs (AMD EPYC).", "r²SCAN response to a field in VASP, 4 runs (100 atoms): 985 to 2,535 s each on 16 vCPUs (AMD EPYC, Intel Xeon).", "r²SCAN+rVV10 force constants in VASP, 4 runs (100 atoms): 583 to 669 s each on 16 vCPUs (AMD EPYC).", "r²SCAN+rVV10 elastic constants in VASP, 6 runs (100 atoms): 869 to 2,304 s each on 16 vCPUs (AMD EPYC, Intel Xeon).", "HSE06 levels in VASP, 4 runs (100 atoms): 187 to 338 s each on 16 vCPUs (AMD EPYC, Intel Xeon).", "r²SCAN optical spectrum in VASP, 4 runs (100 atoms): 596 to 770 s each on 16 vCPUs (AMD EPYC, Intel Xeon)."]}